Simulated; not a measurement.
{"formula": "LiErSe2", "space_group": "R-3m", "property": "large polarons", "method": {"name": "r²SCAN, by Fröhlich's model and Feynman's solution of it, from the band masses, the Born charges and the vibrations at Γ", "program": "our DFT code", "known_error": "In our tests on six simple semiconductors and halides, the electrons' coupling lay within 20% of the value that follows from measurements in five (listed by Devreese, arXiv:cond-mat/0004497) and was half of it in CuCl (whose measured phonon we took from memory), and holes, edges of d or f bands and compounds of Pb, Bi or Po weren't tested; none of those tests used our PAW files with 4f in the core."}, "notes": ["Spin–orbit coupling is left out. Where an edge is made of the levels of Se, other than s levels, it can change that carrier's mass severalfold, and the other values change with the mass.", "With 4f held in the core, the band edges are those of the other electrons, and the real crystal may have a 4f level between them.", "Masses are in electron masses, at the polar phonons' energy from each band edge, and α is the Fröhlich coupling. The model leaves out short-range forces, which can trap a carrier whatever its α.", "Here k is in the reciprocal vectors of the cell that is given.", "The remaining notes are on the crystal's structure and ground state.", "Er is calculated as trivalent, with its 4f electrons held in the core, so their moment and levels are left out. Its PAW file is pslibrary's, regenerated with an added f projector that was set by agreement with VASP.", "The gap in r²SCAN is usually too narrow, but the 4f levels that are left out, above all Pr's and Tb's, can really lie inside a wide gap, and make the real one narrower still."], "caution": "The crystal's structure or ground state is in some doubt; see the notes after the results.", "values": {"electron_frohlich_coupling": 1.61, "electron_polaron_binding_meV": 54, "electron_polaron_mass_m_e": 0.61, "hole_frohlich_coupling": 2.3, "hole_polaron_binding_meV": 77, "hole_polaron_mass_m_e": 1.5, "mean_longitudinal_polar_phonon_meV": 33}, "structure": {"cell": {"a": 4.019, "c": 19.422}, "sites": [["Li", "3a", 0, 0, 0], ["Er", "3b", 0, 0, 0.5], ["Se", "6c", 0, 0, 0.2498]], "relaxed_in": "r²SCAN", "starting_structure": "a calculated one from the Materials Project"}, "ground_state": {"method": "r²SCAN", "program": "our DFT code", "energy_above_hull_meV_per_atom": 0, "magnetic_order_without_4f_moments": "none"}, "notes_on_the_results": {"notes": ["ε∞ is 6.03 and ε₀ is 18.6, and 1/ε∞ − 1/ε₀, as a mean over directions, is 0.113. The longitudinal polar modes that screen most lie between 27 and 38 meV.", "Electrons, at the zone-boundary point k = (0, 0.5, 1): the conductivity mass is 0.43, and α uses ⟨√m⟩² = 0.49. Summed over the polar modes, α is 1.61, and with a mean phonon of 33 meV the length √(ħ/2mω) is 15.5 Å. The polaron is bound by 53.8 meV, and its mass is 0.61. With the band's anisotropy, the coupling is taken to add to the polaron's mass as α = 1.87 would in a round band. By direction and band, the masses run from about 0.27 to 1.7 or more, so one mass stands for them only roughly.", "Holes, at a point near k = (0.04, 0.04, 0): the conductivity mass is 0.75, and α uses ⟨√m⟩² = 1.0. Summed over the polar modes, α is 2.30, and with a mean phonon of 32 meV the length √(ħ/2mω) is 10.8 Å. The polaron is bound by 76.6 meV, and its mass is 1.5. With the band's anisotropy, the coupling is taken to add to the polaron's mass as α = 3.31 would in a round band. By direction and band, the masses run from about 0.31 to 3.6 or more, so one mass stands for them only roughly.", "The remaining notes are on the crystal's structure and ground state.", "Learned potentials relaxed some other structures of this formula and put them higher, and DFT didn't calculate them, so one may still be lower."]}, "run_times": {"this_property": ["Our DFT code, r²SCAN DFPT Γ-point phonons, permittivity and Born charges with their ground state (4 atoms, 108 k-points, 864-point k-mesh for the field's response in a reduced basis, 1,176-point k-mesh for the sum of the electric susceptibility): 4.2 min on 4 vCPUs (AMD EPYC).", "Our DFT code, r²SCAN single point with band energies, 3 runs (4 atoms, 108 k-points): from 5 s (bands at 1 k-point) to 12 s (bands at 393 k-points) on 4 vCPUs (AMD EPYC), summing to 23 s.", "Together these used 18 vCPU-minutes."]}}